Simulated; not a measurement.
{"formula": "CsAuI3", "space_group": "I4/mmm", "property": "relaxed structure and ground state", "method": {"name": "PBE+D3", "program": "dft", "in_general": "The crystal is relaxed with density functional theory in a plane-wave PAW code, using PBE+D3, with spin. That is PBE, a GGA functional, with the D3(BJ) correction for dispersion forces. DFT starts from a learned potential's guess (PET-MAD or PET-OMat) where that lies near the starting structure, and from the starting structure too where the guess goes far. A few collinear magnetic orders are tried wherever a moment survives, and the relaxation keeps the starting symmetry unless such an order lowers it. All this is at 0 K, for perfectly ordered crystals, without zero-point energy, spin–orbit coupling or a Hubbard U.", "caveats": ["Spin–orbit coupling, which is left out, may narrow or close this gap. In our tests on 207 iodides, pooled over methods from PBE and r²SCAN to hybrids and G₀W₀, it took 0.2 eV off the gap in the median, and up to 0.5."]}, "structure": {"cell": {"a": 8.23, "c": 12.016}, "sites": [["Cs", "4d", 0, 0.5, 0.25], ["Au", "2a", 0, 0, 0], ["Au", "2b", 0, 0, 0.5], ["I", "4e", 0, 0, 0.2192], ["I", "8h", 0.2678, 0.2678, 0]], "relaxed_in": "PBE+D3", "starting_structure": "a measured one from the Crystallography Open Database", "before_relaxation": {"space_group": "I4/mmm", "cell": {"a": 8.284, "c": 12.092}, "sites": [["Cs", "4d", 0, 0.5, 0.25], ["Au", "2a", 0, 0, 0], ["Au", "2b", 0, 0, 0.5], ["I", "4e", 0, 0, 0.2139], ["I", "8h", 0.2742, 0.2742, 0]]}}, "values": {"volume_Å3_per_atom": 40.7, "density_g_per_cm3": 5.8, "formation_energy_eV_per_atom": -0.697, "band_gap_eV": 0.41, "least_direct_gap_eV": 0.44, "magnetic_order": "none"}, "measured": ["Measured at 297 K: a = 8.284 Å and c = 12.092 Å (Matsushita et al., Acta Crystallographica C, 1997; COD 2006239). The relaxed volume is 1.9% smaller. In the measured cell, the relaxed fractional coordinates put every atom within 0.08 Å of its measured place."], "notes_on_the_results": {"notes": ["Relaxed CsAuI₃: space group I4/mmm, 10 atoms in the primitive cell, 40.70 Å³ per atom, 5.80 g/cm³", "Neighbours: Cs has 12 I (4 at 4.13 and 8 at 4.19 Å) [CsI₁₂ cuboctahedron]. Au1 has 6 I (2 at 2.63 and 4 at 3.12 Å, the nearest two 180° apart). Au2 has 6 I (4 at 2.70 and 2 at 3.37 Å) [AuI₄ square]. I1 has 2 Au at 2.63 and 3.37 Å (180° apart) and 4 Cs at 4.13 Å. I2 has 2 Au at 2.70 and 3.12 Å (180° apart) and 4 Cs at 4.19 Å.", "Formation energy: −0.697 eV per atom, from bcc Cs (space group Im-3m), fcc Au (space group Fm-3m) and solid I₂ (space group Cmce).", "Magnetism: no moments survive from a start with parallel spins.", "Band gap (PBE+D3): 0.41 eV, indirect, from a point near k = (0.41, 0, 0.03) to a point near k = (0.49, 0, 0.01). At their nearest, the two edges' k-points lie 0.06 Å⁻¹ apart. The least direct gap is 0.44 eV, at a point near k = (0.46, 0, 0.04). Spin–orbit coupling, which is left out, may narrow or close this gap. In our tests on 207 iodides, pooled over methods from PBE and r²SCAN to hybrids and G₀W₀, it took 0.2 eV off the gap in the median, and up to 0.5. Here k is in the reciprocal axes of the conventional cell."]}, "run_times": {"this_calculation": ["PBE+D3 single point, 2 runs (10 atoms): 15 s (3×3×3 k-mesh, spin-polarised) and 23 s (128 k-points) on 4 vCPUs (Intel Xeon).", "PBE+D3 relaxation, 2 runs (10 atoms): 13 s (5×5×5 k-mesh, 2 steps) and 39 s (75 k-points, 6 steps) on 4 vCPUs.", "PBE+D3 single point with band energies, 4 runs (10 atoms, 75 k-points): from 14 s (bands at 22 k-points) to 46 s (bands at 60 k-points) on 4 vCPUs (Intel Xeon), summing to 1.7 min.", "s-dftd3, D3 dispersion energies at several volumes (10 atoms): 1 s on 4 vCPUs (Intel Xeon).", "Together these used 13 vCPU-minutes."]}}